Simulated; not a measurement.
{"formula": "Sc2Ni6Ga", "space_group": "C2/m", "property": "electric field gradients and quadrupole couplings", "method": {"name": "r²SCAN", "program": "our DFT code", "known_error": "In our tests on 74 crystals, 83 quadrupole couplings of various elements lay typically 10% from the measured ones, and within 25% four times in five, though small ones can be far off."}, "notes": ["The gradients are for atoms at rest. Vzz is the tensor's principal value of largest size. A coupling is the size of eQVzz/h, for the isotope's tabulated quadrupole moment Q (Stone, IAEA, INDC(NDS)-0833, 2021). A site's number counts its element's sites in the structure's order."], "caution": "Some of these results are doubtful; see the notes after them.", "structure": {"cell": {"a": 8.546, "b": 5.051, "c": 5.658, "beta": 102.99}, "sites": [["Sc", "4i", 0.3529, 0, 0.151], ["Ni", "4i", 0.1223, 0, 0.6743], ["Ni", "8j", 0.1322, 0.2644, 0.3329], ["Ga", "2a", 0, 0, 0]], "relaxed_in": "r²SCAN", "starting_structure": "a calculated one from the Alexandria database"}, "values": {"sites": {"Sc": {"Vzz_1e21_V_per_m2": 1.04, "asymmetry": 0.03, "isotope": "45Sc", "quadrupole_coupling_size_MHz": 5.52, "highest_NQR_line_MHz": 1.18}, "Ni1": {"Vzz_1e21_V_per_m2": -2.55, "asymmetry": 0.39, "isotope": "61Ni", "quadrupole_coupling_size_MHz": 10.0, "highest_NQR_line_MHz": 5.13}, "Ni2": {"Vzz_1e21_V_per_m2": -3.12, "asymmetry": 0.47, "isotope": "61Ni", "quadrupole_coupling_size_MHz": 12.2, "highest_NQR_line_MHz": 6.33}, "Ga": {"Vzz_1e21_V_per_m2": -7.62, "asymmetry": 0.13, "Vzz_axis": "along c", "isotope": "69Ga", "quadrupole_coupling_size_MHz": 31.5, "highest_NQR_line_MHz": 15.8}}}, "ground_state": {"method": "r²SCAN", "program": "our DFT code", "energy_above_hull_meV_per_atom": 50, "magnetic_order": "none"}, "notes_on_the_results": {"notes": ["By Löwdin's projections, Ga's p orbital along the axis of Vzz holds 1.01 electrons, and the two across it 0.93 each on average. These counts move charge from anions to cations, so they compare only between sites with like neighbours, and to about 0.03 electron. In our tests an imbalance of under 0.2 electron followed the gradient poorly.", "The gradient at Ni1 and Ni2 is less sure than the known error says. In our repeats of gradients over 0.3 × 10²¹ V/m² that passed our other checks, our DFT code's and VASP's sizes differed by over a quarter at 17 of 48 sites of Ni and 12 of 44 of Ir, against 4% of all others.", "At Sc, Ni1 and Ni2, a coarser mesh of k-points may change the gradient by up to a quarter, or by 0.04 × 10²¹ V/m² where it is small."]}, "run_times": {"this_property": ["Our DFT code, r²SCAN single point with electric field gradients, 2 runs (9 atoms): 27 s (1,690 k-points) and 50 s (3,468 k-points) on 16 vCPUs (AMD EPYC).", "Our DFT code, r²SCAN single point (9 atoms, 756 k-points): 18 s on 16 vCPUs (AMD EPYC).", "Together these used 25 vCPU-minutes."]}}